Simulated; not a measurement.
{"formula": "CdBeSe2", "space_group": "I-42d", "property": "spin–orbit splittings at the band edges", "method": {"name": "r²SCAN with spin–orbit coupling", "program": "dft", "known_error": "In our tests on 11 semiconductors with no atom heavier than tellurium, r²SCAN's split-off energies were typically 5% under the measured ones (in Carrier and Wei, arXiv:cond-mat/0403409), while its gaps are usually too narrow, and its spin splittings have had only one test against measurement (Sakano et al., arXiv:1205.3005)."}, "notes": ["The bands, and so the gap, were made self-consistent with spin–orbit coupling, with no atom moved.", "The remaining notes are on the crystal's structure and ground state.", "The gap in r²SCAN is typically 20 to 30% too narrow, by our tests."], "values": {"r²SCAN_gap_without_the_coupling_eV": 2.33, "r²SCAN_gap_with_the_coupling_eV": 2.23, "valence_top_at": "Γ", "conduction_bottom_at": "Γ", "valence_split_off_energy_eV": 0.39, "valence_spin_splitting_meV": 4, "valence_spin_splitting_coefficient_α_eV_Å": 0.18, "conduction_spin_splitting_meV": 0, "conduction_spin_splitting_coefficient_α_eV_Å": "under 0.05"}, "structure": {"cell": {"a": 5.731, "c": 10.8}, "sites": [["Cd", "4a", 0, 0, 0], ["Be", "4b", 0, 0, 0.5], ["Se", "8d", 0.3088, 0.25, 0.125]], "relaxed_in": "r²SCAN", "starting_structure": "a calculated one from the Alexandria database"}, "ground_state": {"method": "r²SCAN", "program": "dft", "energy_above_hull_meV_per_atom": 29, "magnetic_order": "none"}, "notes_on_the_results": {"notes": ["Without the coupling, the valence edge at Γ has three levels within 96 meV. With it, the second pair of levels there lies 66 meV lower than the first, and the third 431 meV lower. That fits one threefold level which the crystal field has split, with a split-off energy of 391 meV, though the levels' orbitals weren't examined.", "Without the coupling, the conduction edge isn't a threefold level that lies clear of the other bands, so it gets no split-off energy.", "Spins at the valence edge: the band's two branches lie 4.3 meV apart. The edge lies 0.013 Å⁻¹ from Γ, where time reversal makes them meet, and under 1 meV higher than the band there. Near Γ they part by 2αk, with a linear coefficient α of 0.18 eV Å across [0 0 1] and next to nothing along it. The spins turn the opposite way to k as k goes round the point, in Dresselhaus's pattern. Their component along any one axis makes up at most 50% of their squared length, with each direction of k weighted by its splitting squared. By the same measure, Rashba's pattern makes up 0%.", "Spins at the conduction edge: the band's two branches lie within 1 meV of each other. Near Γ they have no splitting that is linear in k, or one with a coefficient under 0.05 eV Å."]}, "run_times": {"this_property": ["r²SCAN+SOC single point with band energies (8 atoms, 75 k-points, with a search for the band edges over many further k-points): 18 s on 16 vCPUs (AMD EPYC)."]}}